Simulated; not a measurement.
{"formula": "PbUBr6", "space_group": "C2/c", "property": "magnetic ground state among collinear orders", "method": {"name": "r²SCAN+rVV10", "program": "dft", "known_error": "On compounds of Ce, Yb and the actinides in our tests, it told rightly whether a magnet has a net moment or is an antiferromagnet in 29 of 41, and gave moments to 30 of 43 that have no magnetic order. Its competing phases and elements may have used any of our builds. Put on one zero, their energies agreed within 0.13 meV per atom in nine of ten, but about one magnetic run in fifty ended in another state."}, "notes": ["The moments are spins alone, and a site's is that within a sphere whose radius is about 0.4 of its atom's shortest bond.", "The values with spin–orbit coupling rest on a further run, with no atom moved and the spins started along c. All the others leave it out. A small change in an actinide's spin doesn't show that the coupling matters little.", "A partly filled 5f shell has several states in r²SCAN, and a calculation can end in one that is up to 0.1 eV per atom above the lowest, with another gap and another ranking of the magnetic orders.", "The moments on uranium are the spins alone, without the orbital moment, which opposes the spin and is usually as large or larger. The real moments on uranium, and their order, may be quite different, or they may vanish.", "r²SCAN puts the filled 5f levels of uranium too high and the empty ones too low, so the real gap may be much wider than r²SCAN's, as it was by 1.5 to 2 eV in our tests of three dioxides.", "The ground state's two gaps alone don't show whether spin–orbit coupling has inverted the bands.", "With spin–orbit coupling a gap in r²SCAN+rVV10 is usually too narrow, unless the bands are inverted, so it needn't be nearer the real one than the gap without."], "caution": "Some of these results are doubtful; see the notes after them.", "values": {"magnetic_order": "ferromagnetic", "kind_of_order_is_decided_in_this_method": false, "net_moment_μB_per_formula_unit": 2.0, "magnetisation_T": 0.079, "site_moments_μB": {"U": 1.93}, "with_spin_orbit": {"sizes_of_spin_moments_μB": {"U": 1.82}, "net_spin_moment_μB_per_formula_unit": 1.9}, "without_it_on_the_same_k_points": {"sizes_of_spin_moments_μB": {"U": 1.95}, "net_spin_moment_μB_per_formula_unit": 2.0}, "list_of_orders": [{"order": "spins opposed in none of the U–U pairs at 6.71 Å and half at 7.34 Å", "energy_meV_per_magnetic_atom": -14.8}, {"order": "spins opposed in half of the U–U pairs at 6.71 Å and none at 7.34 Å", "energy_meV_per_magnetic_atom": -14.8}, {"order": "spins opposed in half of the U–U pairs at 6.71 Å and half at 7.34 Å", "energy_meV_per_magnetic_atom": -14.8}, {"order": "spins opposed in half of the U–U pairs at 6.71 Å and all at 7.34 Å", "energy_meV_per_magnetic_atom": -14.8}, {"order": "spins opposed in all of the U–U pairs at 6.71 Å and half at 7.34 Å", "energy_meV_per_magnetic_atom": -14.7}, {"order": "parallel spins", "energy_meV_per_magnetic_atom": 0}]}, "structure": {"cell": {"a": 7.457, "b": 12.655, "c": 12.734, "beta": 101.06}, "sites": [["Pb", "4e", 0, 0.078, 0.25], ["U", "4e", 0, 0.416, 0.25], ["Br", "8f", 0.1116, 0.2622, 0.1216], ["Br", "8f", 0.1127, 0.4257, 0.6264], ["Br", "8f", 0.1473, 0.0853, 0.6208]], "relaxed_in": "r²SCAN+rVV10", "starting_structure": "a guess, made by putting other elements into another crystal's structure, and relaxing or resizing it with learned potentials"}, "ground_state": {"method": "r²SCAN+rVV10", "program": "dft", "energy_above_hull_meV_per_atom": 20}, "notes_on_the_results": {"notes": ["By their coarse meshes of k-points, the list's energies can be several meV off.", "The magnetic order is undecided, since the lowest states are too close to rank with confidence. One of them has opposed spins and no net moment, and the values are for another.", "This is the lowest state found from 15 collinear starts. The list's distances and energies, per U, are from rougher runs with fewer k-points, on the structure relaxed from parallel spins. With the two compared states relaxed and with the full k-points, the best other state lies within 0.1 meV per U of it. The list leaves out further states, from +0.1 up.", "The rougher runs and the final ones disagree by far more than their k-points explain, so they probably reached different fillings of the orbitals. So the differences from parallel spins in the list aren't couplings of the spins, and the order is in doubt."]}}